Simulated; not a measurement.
{"formula": "Ba6AgAu2P", "space_group": "R3", "property": "band gap", "method": {"name": "HSE06, without phonons or spin–orbit coupling", "program": "dft", "known_error": "In our tests HSE06 closed several narrow gaps, of up to 0.3 eV, and an optical one of 0.75 eV. A zero can also be false where the real crystal has a lower symmetry."}, "caution": "Some of these results are doubtful; see the notes after them.", "structure": {"cell": {"a": 8.166, "c": 23.204}, "sites": [["Ba", "9b", 0.0011, 0.3444, 0], ["Ba", "9b", 0.0056, 0.6987, 0.1724], ["Ag", "3a", 0, 0, 0.7591], ["Au", "3a", 0, 0, 0.0756], ["Au", "3a", 0, 0, 0.5827], ["P", "3a", 0, 0, 0.2605]], "relaxed_in": "r²SCAN", "starting_structure": "a calculated one from the Alexandria database"}, "values": {"band_gap_eV": 0.0, "band_gap_with_spin_orbit_eV": null}, "ground_state": {"method": "r²SCAN", "program": "dft", "energy_above_hull_meV_per_atom": 67, "band_gap_eV": 0.0, "band_gap_with_spin_orbit_eV": 0.0, "magnetic_order": "none"}, "notes_on_the_results": {"notes": ["The bands touch, cross or nearly do, so any gap is under 0.05 eV.", "The band edges aren't followed once the gap has closed, so how far the bands overlap or have crossed is unknown.", "With spin–orbit coupling a gap may open where bands touch or cross.", "HSE06 with spin–orbit coupling wasn't run, since so plain a metal would have no gap with it either."]}, "run_times": {"this_property": ["HSE06 single point with band energies (10 atoms, 50 k-points, bands at 9 k-points): 83 s on 16 vCPUs (AMD EPYC)."]}}